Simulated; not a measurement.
{"formula": "RbAmW2O8", "space_group": "C2/c", "property": "orbital make-up of the electronic states", "method": {"name": "r²SCAN, with Löwdin's projections of the states", "program": "our DFT code", "known_error": "In our tests on 61 crystals, our DFT code and VASP agreed within 0.05 eV on a centre and 1 point on a share nine times in ten, but another choice of orbitals often changes a share by 10 to 60% of itself, and typically moves a centre by 0.1 eV, or by 0.3 for an early metal's d and 0.7 for a metal's p."}, "notes": ["Our DFT code projects the states on free atoms' orbitals, made orthogonal by Löwdin's method, and our own script averages over energy, so counts and shares are approximate.", "A shell's centre is the mean energy of the middle 80% of its filled states, over all its element's atoms, and its marks are the means around their 10% and 90% points. Its count includes its share of the bonds, so a formally empty shell has one too.", "What a shell has below the lowest energy that is counted, as in the 2s bands of N, O and F, is left out, so its count can be short.", "Energies are from the valence-band top, and states are counted down to −12 eV, or −17 for Rb 4p. A shell may have gaps between its marks, so its centre is a mean and needn't be a level. Weight in a distant band can pull a mark far out, and the centre too.", "In reality the 5f states of Am are much changed by spin–orbit coupling and by correlation, which are left out, so their figures are only a rough guide.", "The shares of the highest filled and the lowest empty state are means over any states that are degenerate with them. Those within 0.3 eV can differ, since a flatter band nearby can outweigh that state.", "The rest of the states lies in shells that aren't named, such as most elements' outer s, or in no orbital, as between the atoms. Most metals' empty p shells aren't projected on, so their neighbours' counts and shares take in part of that weight.", "The d shell of Am is wide enough to take in part of the neighbours' states, so its weight in the filled states can be too high.", "These states are calculated without spin–orbit coupling, which would split Rb 4p and W 5d.", "The remaining notes are on the crystal's structure and ground state.", "Nearly all the compounds of Am from which the hull is built are copies of like elements' compounds, so a missing competing phase is likelier than usual.", "A partly filled 5f shell has several states in r²SCAN, and a calculation can end in one that is up to 0.1 eV per atom above the lowest, with another gap and another ranking of the magnetic orders. In our tests against measurement, r²SCAN bound trivalent americium too weakly, by about 0.8 eV for each Am atom, and tetravalent by 0.4. So it can make americium divalent where it really isn't.", "The ground state's moments on americium are the spins alone, without the orbital moments that spin–orbit coupling brings. In trivalent americium, the usual kind, the orbital moment cancels the spin, so americium may really have no moment.", "r²SCAN puts the filled 5f levels of americium too high and the empty ones too low, so the real gap may be much wider than r²SCAN's, as it was by 1.5 to 2 eV in our tests of three dioxides.", "The ground state's two gaps alone don't show whether spin–orbit coupling has inverted the bands.", "With spin–orbit coupling a gap in r²SCAN is usually too narrow, unless the bands are inverted, so it needn't be nearer the real one than the gap without.", "r²SCAN can choose the wrong magnetic order, or give one to a crystal that really has none."], "values": {"filled_shells": {"Rb 4p": {"electrons_per_atom": 6.0, "centre_eV": -10.1, "lower_mark_eV": -10.2, "upper_mark_eV": -9.6}, "Am 6d": {"electrons_per_atom": 1.1, "centre_eV": -4.64, "lower_mark_eV": -6.8, "upper_mark_eV": -2.6}, "Am 5f": {"electrons_per_atom": 6.2, "centre_eV": -0.5, "lower_mark_eV": -2.3, "upper_mark_eV": 0.0}, "W 5d": {"electrons_per_atom": 3.1, "centre_eV": -5.65, "lower_mark_eV": -6.8, "upper_mark_eV": -3.9}, "O 2p": {"electrons_per_atom": 4.8, "centre_eV": -3.95, "lower_mark_eV": -6.4, "upper_mark_eV": -2.3}}, "shares_within_0.3_eV_of_the_valence_band_top_percent": {"Am 5f": 92, "O 2p": 6, "W 5d": 1, "the rest": 1}, "shares_within_0.3_eV_of_the_conduction_band_bottom_percent": {"Am 5f": 90, "O 2p": 5, "W 5d": 2, "Am 6d": 1, "the rest": 2}, "shares_of_the_highest_filled_state_percent": {"Am 5f": 88, "O 2p": 9, "W 5d": 1, "Am 6d": 1, "the rest": 2}, "shares_of_the_lowest_empty_state_percent": {"Am 5f": 91, "O 2p": 4, "W 5d": 2, "Am 6d": 2, "the rest": 2}}, "structure": {"cell": {"a": 10.808, "b": 10.658, "c": 7.632, "beta": 130.5}, "sites": [["Rb", "4e", 0, 0.1985, 0.25], ["Am", "4e", 0, 0.7731, 0.25], ["W", "8f", 0.1933, 0.4984, 0.7304], ["O", "8f", 0.0237, 0.3944, 0.9724], ["O", "8f", 0.131, 0.0766, 0.6931], ["O", "8f", 0.1872, 0.4314, 0.4363], ["O", "8f", 0.2287, 0.1565, 0.1377]], "relaxed_in": "r²SCAN", "starting_structure": "a guess, made by putting other elements into another crystal's structure, with its cell estimated from like compounds, by learned potentials and a fit to DFT's volumes"}, "ground_state": {"method": "r²SCAN", "program": "our DFT code", "energy_above_hull_meV_per_atom": 0, "magnetic_order": "antiferromagnetic"}, "notes_on_the_results": {"notes": ["The highest energy at which Rb 4p holds most of the states is −9.95 eV, and the next band begins 2.70 eV above that."]}, "run_times": {"this_property": ["Our DFT code, r²SCAN single point with density of states (24 atoms, 5×5×5 k-mesh, 810-point k-mesh for the density of states, spin-polarised): 7.2 min on 16 vCPUs (Intel Xeon)."]}}